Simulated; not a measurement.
{"formula": "BaGeO3", "space_group": "P2_12_12_1", "property": "point defect", "of": {"defect": "O vacancy", "site": ["O", "4a", 0.2368, 0.1026, 0.5884]}, "method": {"name": "r²SCAN supercell at one k-point, searched from several starting structures in PBEsol, corrected for its size, and set against HSE06's band edges", "program": "VASP 6.6.1, with our DFT code for the band edges and the permittivity, and pydefect 0.10.1 for the correction", "known_error": "Seven anion vacancies' levels were 0.6 eV from measured ones on average; formation energies were 0.5 eV off for Schottky and Frenkel pairs, nearly all in halides, and a like calculation of neutral oxygen vacancies was 0.8 eV off."}, "notes": ["The remaining notes are on the crystal's structure and ground state.", "A real form can lie above another if it is made at high pressure or temperature. DFT can also misrank two forms, as r²SCAN puts rutile above anatase, and hcp Co above bcc.", "The gap in r²SCAN is typically 20 to 30% too narrow, by our tests."], "caution": "Some of these results are doubtful; see the notes after them.", "structure": {"cell": {"a": 4.625, "b": 5.735, "c": 12.875}, "sites": [["Ba", "4a", 0.2237, 0.1828, 0.3606], ["Ge", "4a", 0.1742, 0.8074, 0.5762], ["O", "4a", 0.2099, 0.2865, 0.9492], ["O", "4a", 0.2368, 0.1026, 0.5884], ["O", "4a", 0.2443, 0.6156, 0.6757]], "relaxed_in": "r²SCAN", "starting_structure": "a calculated one from the Materials Project"}, "values": {"host_band_gap_eV": 5.49, "stable_charges": [2, 0], "further_charges_may_be_stable": true, "transition_levels": [{"charges": "+2/0", "above_valence_band_eV": 2.37, "below_conduction_band_eV": 3.12}], "formation_energy_with_fermi_level_at_valence_band_top_eV": {"+2": -4.17, "+1": -1.62, "0": 0.57}, "formation_energy_with_fermi_level_in_mid_gap_eV": 0.57, "growth_for_these_energies": {"favours_the_defect": "most", "chemical_potentials_from_elements_at_0_K_eV": {"O": -2.92}, "in_equilibrium_with": ["elemental Ge", "solid Ba₂GeO₄ from the Materials Project"]}, "opposite_growth": {"chemical_potentials_from_elements_at_0_K_eV": {"O": -1.1}, "in_equilibrium_with": ["O₂ gas at 1000 K and 1 bar"], "adds_to_formation_energy_eV": 1.83}, "capture_of_a_carrier": {"charge_before": 2, "captures": "electron", "zero_phonon_line_eV": 2.94, "relaxation_energy_eV": 2.42, "mean_phonon_energy_meV": 17, "huang_rhys_factor": 144.7, "classical_barrier_to_nonradiative_capture_eV": 0.03, "emission_peak_if_radiative_eV": null, "emission_width_at_300_K_eV": null}}, "ground_state": {"method": "r²SCAN", "program": "our DFT code", "energy_above_hull_meV_per_atom": 15, "magnetic_order": "none"}, "notes_on_the_results": {"notes": ["Charges from +2 to 0 were calculated, in a supercell of 80 atoms whose images lie 10.9 Å apart. There, at one mean-value k-point, away from Γ, VASP relaxed eight defect structures with PBEsol, and then, with r²SCAN, the best at each charge that the defect held. A relaxation stops, often at its first step in the second functional, once it is predicted to gain under 4 meV more in the first or 8 meV in the second, and that gain is counted. One that runs out of steps may have up to 50 meV left. The size correction (after Kumagai and Oba) uses a static permittivity of 10.2 to 11.7 by axis. Of three sites it is on the one that is lowest at a charge of +2, by 0.50 and 0.86 eV in PBEsol. Its other charges were started only there, and on another site its levels may differ.", "Aligned by the mean electrostatic potential, HSE06's valence-band top lies 0.80 eV below r²SCAN's, and its conduction-band bottom 0.34 eV above r²SCAN's, whose gap is 4.35 eV with the supercell's settings. Unless it is said below, a deep level stays put while those edges move, so its depth changes by that edge's shift.", "The level (+2/0) takes more than one electron at once (negative U), and there the charge +1 lies 0.18 eV higher.", "At a charge of +2, one O atom nearby moves 1.1 Å towards the site, and then has 2 Ge at 1.84 to 1.88 Å, while one other O atom moves 0.9 Å towards the site. At a charge of 0, its nearest Ge (at first 1.72 Å away) moves about 0.3 Å inwards.", "At a charge of +2 the defect can capture an electron from the conduction-band bottom, which frees 2.94 eV. The atoms then move, by 12.2 amu^½ Å in mass-weighted distance, and give 2.42 eV to phonons, so the emission peaks at 0.52 eV. Of that relaxation, 0.39 eV is the correction for the cell's size, mostly for the ions' polarisation beyond it. The motion and its forces are only those within the cell. By the forces that set off that motion, the phonons' mean energy is 17 meV, and so the Huang–Rhys factor is 145. That makes the band 0.47 eV wide at half its height in the cold, and 0.85 eV at 300 K. The two states' parabolas cross 0.03 eV up, which is the classical barrier to capture without light. Any error in HSE06's gap passes into these energies. This capture is at the level (+2/+1), 2.55 eV above the valence-band top and 2.94 eV below the conduction-band bottom. That isn't among the levels above, since the state at a charge of +1 misses being stable by 0.18 eV where it comes nearest. In that state, with one unpaired electron and 65% of the atoms' spin on one Ge and one O, its nearest Ge (at first 1.72 Å away) moves about 0.05 Å inwards. Stiff modes rule the phonons' mean energy, so the Huang–Rhys factor is a lower bound. By these energies so much of what the capture frees goes to phonons that it would hardly give light, so its peak and width are only for information. The electron is taken from its band's edge, though by this method it first traps itself in this crystal, by perhaps 0.24 eV, which would lower the zero-phonon line by as much. In our tests in GaN, this method's emission peaks were 0.15 to 0.9 eV too low.", "No run was made at a negative charge, since the search stops where PBEsol shows no level of the defect's own for more electrons, so such a state isn't ruled out.", "O₂ is taken as no richer than at 1000 K and 1 bar, and all else is at 0 K. With the Fermi level less than 2.08 eV above the valence-band top its energy is below zero, so it would form until it had pushed the Fermi level back.", "Only the nearest neighbours are listed, so longer bonds may be left out. HSE06 often makes so wide a gap too narrow, by a few tenths of an eV or, in the widest, by over 2 eV, so levels may lie further from one edge or both than is given, and one just inside the true gap may be missed. The edges' error also passes into the formation energies of charged states, and of those with a shallow or localised carrier.", "The remaining notes are on the crystal's structure and ground state.", "The crystal lies 15 meV per atom above another structure of this formula, one from OQMD in space group C2/c."]}, "run_times": {"this_property": ["Our DFT code, r²SCAN single point (20 atoms, 24 k-points): 19 s on 4 vCPUs (Intel Xeon 6975P-C).", "Our DFT code, HSE06 single point with band energies (20 atoms, 18 k-points, bands at 2 k-points): 2.7 min on 16 vCPUs (Intel Xeon).", "Our DFT code, r²SCAN single point with band energies (20 atoms, 64 k-points, bands at 4 k-points): 25 s on 4 vCPUs (Intel Xeon 6975P-C).", "Our DFT code, r²SCAN DFPT Γ-point phonons, permittivity and Born charges with their ground state (20 atoms, 24 k-points, further k-points of its own for the field's response): 7.3 min on 4 vCPUs (Intel Xeon Platinum 8259CL).", "pydefect, finite-size charge corrections, 10 runs: 2 to 3 s each on 4 vCPUs (AMD EPYC), summing to 23 s.", "Its runs, timed or not, include those on the perfect crystal, and any on an element, but not those behind its hull of competing phases."]}}